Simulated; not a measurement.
{"reaction": "[InMe2(NEtMe)]2 → 2 InMe2(NEtMe)", "what": "Splitting the dimer of (ethylmethylamido)dimethylindium, in the gas", "ligands": {"Me": "methyl", "NEtMe": "ethylmethylamido"}, "about": "Each species is calculated as one uncharged molecule in vacuum, in its lowest form found, whatever its form in a real solid, liquid or vapour. Molecules are chosen to fill series, and some have never been made.", "series": ["Splitting the dimer of MMe2(NEtMe), in the gas", "Splitting the dimer of In(NEtMe)Z2, in the gas", "Splitting the dimer of InMe2Z, in the gas"], "method": {"program": "The DFT code, in Gaussian basis sets, with all electrons and scalar relativity (X2C).", "structures": "Shapes, conformers and spins were searched with the learned potential OrbMol-v2. The lowest few of each spin were then relaxed in PBE0-D3(BJ), which also gave the harmonic vibrations. That used x2c-TZVPPall on C and H, and the energies' basis on other atoms.", "energies": "Single points on those structures, each with a search for lower electronic states, in x2c-TZVPPall (quadruple zeta from K on) with added diffuse functions, and with no counterpoise correction. Open shells are unrestricted, and so is a singlet where that lowers it. Each species has the spin that is lowest in ωB97M-V, which is the main method. ωB97M(2) is a double hybrid.", "CCSD(T)": "On restricted Hartree–Fock orbitals, in x2c-TZVPPall, plus MP2's change on going to x2c-QZVPPall with added diffuse functions. Hf to Hg instead have cc-pwCVTZ-PP and cc-pwCVQZ-PP, with core potentials. The valence is correlated, with any shells just under it, and the rest is frozen. It isn't extrapolated to a complete basis.", "thermal_terms": "An ideal gas at 1 bar, of rigid rotors with PBE0-D3(BJ)'s unscaled harmonic vibrations. The entropy of modes under about 100 cm⁻¹ is damped by Grimme's formula. Only one conformer counts, so entropies and free energies of floppy molecules are rough. All the methods share these terms, and the spin–orbit shift.", "charges_and_bond_orders": "Intrinsic charges and spin populations come from the DFT code's own form of intrinsic atomic orbitals, and bond orders are Wiberg–Mayer indices in similar orbitals.", "spin_orbit_coupling": "Its shift is that of self-consistent two-component PBE0, in a triple-zeta basis with spin–orbit core potentials on heavy atoms. A light degenerate radical has its first-order lowering instead, and a free F, Cl or Br atom has its hydride's shift plus that lowering (an atom's from the DFT code's built-in PBE atom)."}, "check_against_measurements": "This reaction counts as unchecked, as the check had too few cases like it. On 20 measured enthalpies of splitting dimers (halides of Li, Na, K, Al, Ga, In, Sn and Fe, and Al2Me6), ωB97M-V is off by a mean of 5 kJ/mol (3.1%), and passes the marks that were set beforehand.", "check_of_the_search": "Of 139 random reactions that were searched again, with 2.5 times the effort and other random starts, 0 of 263 species and 2 of 32 saddles came out over 4 kJ/mol lower. The largest fall in a barrier was 41 kJ/mol (13%). The reaction enthalpies moved by a mean of 0.1 kJ/mol (0.04%). That leaves out 1 whose repeat hadn't ended.", "products_less_reactants": {"enthalpy_at_298_K_kJ_per_mol": {"ωB97M-V": 210.2, "PBE0-D3(BJ)": 197.5, "r²SCAN-D4": 200.0, "ωB97M(2)": 210.9, "CCSD(T)": 214.1}, "agreement": "The 5 values agree on its sign. They span 17 kJ/mol, or 8% of ωB97M-V's.", "its_parts_kJ_per_mol": {"ωB97M-V electronic energy": 217.2, "spin–orbit shift": -0.2, "PBE0-D3(BJ) zero-point energy": -8.5, "heating to 298 K": 1.7}, "PBE0-D3(BJ)_entropy_at_298_K_J_per_mol_K": 236, "ωB97M-V_Gibbs_energy_at_1_bar_kJ_per_mol": {"298 K": 140, "500 K": 94, "700 K": 50}, "D3(BJ)_dispersion's_part_of_PBE0's_value_kJ_per_mol": 44.8}, "ceilings_on_the_rate": {"method": "A rough ceiling, as no path was searched: the equilibrium constant, times the rate at which the two products would rejoin if every collision of hard spheres 5 Å across did so, and at most kT/h. A barrier to rejoining, a change of spin or the need to line up makes the real rate lower, perhaps by powers of ten. It's the forward rate alone, in the high-pressure limit, so a small molecule at a reactor's pressure can be far slower, and a surface far faster. The rates aren't checked against measurements, and an error of 10 kJ/mol changes one 8-fold at 300 °C. The methods share their entropies, whose error can be tenfold too, and isn't in the spread.", "200 °C": {"log10_of_the_rate_per_s": {"ωB97M-V": -1.8, "PBE0-D3(BJ)": -0.3, "r²SCAN-D4": -0.6, "ωB97M(2)": -1.8, "CCSD(T)": -2.2}, "spread_across_methods_in_powers_of_ten": 1.8, "in_ωB97M-V": {"set_by": "the products' parting", "ΔH_kJ_per_mol": 208, "log10_of_the_prefactor_of_exp(−ΔH/RT)_per_s": 21.2}}, "300 °C": {"log10_of_the_rate_per_s": {"ωB97M-V": 2.2, "PBE0-D3(BJ)": 3.3, "r²SCAN-D4": 3.1, "ωB97M(2)": 2.1, "CCSD(T)": 1.8}, "spread_across_methods_in_powers_of_ten": 1.5, "in_ωB97M-V": {"set_by": "the products' parting", "ΔH_kJ_per_mol": 206, "log10_of_the_prefactor_of_exp(−ΔH/RT)_per_s": 20.9}}, "400 °C": {"log10_of_the_rate_per_s": {"ωB97M-V": 4.9, "PBE0-D3(BJ)": 5.9, "r²SCAN-D4": 5.7, "ωB97M(2)": 4.8, "CCSD(T)": 4.6}, "spread_across_methods_in_powers_of_ten": 1.3, "in_ωB97M-V": {"set_by": "the products' parting", "ΔH_kJ_per_mol": 204, "log10_of_the_prefactor_of_exp(−ΔH/RT)_per_s": 20.7}}}, "species": [{"species": "[InMe2(NEtMe)]2", "name": "(ethylmethylamido)dimethylindium dimer", "formula": "C10H28In2N2", "spin": "singlet", "starts_relaxed": {"by the learned potential": 64, "by DFT, until clearly higher": 3}, "in_PBE0-D3(BJ)": {"bonds_to_the_centre": [{"ligand": "Me", "count": 4, "distances_Å": {"In–C": 2.162}, "bond_order": 0.85, "relaxed_force_constant_N_per_m": 187, "ligand's_intrinsic_charge_e": -0.32}, {"ligand": "NEtMe", "count": 2, "binds": "bridging", "distances_Å": {"In–N": [2.245, 2.246]}, "sum_of_those_bonds'_orders": 0.99, "ligand's_intrinsic_charge_e": -0.28}], "angles_degrees": {"C–In–C": [131], "C–In–N": [106, 107, 109], "N–In–N": [85]}, "distance_between_the_centres_Å": 3.26, "bond_order_between_the_centres": 0.04, "centre's_charge_e": {"intrinsic": 0.93, "Bader": 1.38}, "dipole_moment_D": 0.31, "highest_filled_level_eV": -6.33, "orbital_gap_eV": 5.92, "zero_point_energy_kJ_per_mol": 955.9, "entropy_at_298_K_J_per_mol_K": 697, "strongest_harmonic_infrared_bands_[cm⁻¹,km/mol]": [[713, 259], [2972, 123], [2991, 140], [3049, 98], [3143, 100]], "atoms_Å": "In 0.000 0.000 0.000; C 1.050 0.140 1.884; H 0.778 -0.691 2.537; H 0.801 1.071 2.395; H 2.130 0.117 1.733; C 0.261 1.093 -1.843; H 1.315 1.140 -2.117; H -0.284 0.614 -2.658; H -0.108 2.115 -1.739; C -3.906 0.334 2.290; C -2.498 0.583 1.774; N -2.190 -0.055 0.496; C -2.997 0.502 -0.582; H -4.038 0.798 3.270; H -4.666 0.747 1.626; H -4.097 -0.736 2.403; H -2.338 1.670 1.693; H -1.781 0.221 2.515; H -4.063 0.271 -0.481; H -2.898 1.594 -0.634; H -2.673 0.100 -1.544; In -2.240 -2.299 0.568; C -1.835 -2.891 2.607; H -1.142 -2.192 3.078; H -1.388 -3.886 2.636; H -2.751 -2.914 3.198; C -3.710 -3.012 -0.843; H -4.698 -3.052 -0.382; H -3.763 -2.356 -1.712; H -3.457 -4.016 -1.187; C 2.184 -2.784 -0.326; C 0.762 -3.036 0.148; N -0.251 -2.182 -0.468; C -0.374 -2.452 -1.895; H 2.884 -3.424 0.216; H 2.306 -2.992 -1.390; H 2.479 -1.747 -0.146; H 0.512 -4.094 -0.029; H 0.719 -2.887 1.230; H 0.520 -2.171 -2.462; H -0.567 -3.517 -2.087; H -1.210 -1.890 -2.317"}}, {"species": "InMe2(NEtMe)", "name": "(ethylmethylamido)dimethylindium", "formula": "C5H14InN", "spin": "singlet", "starts_relaxed": {"by the learned potential": 32, "by DFT, until clearly higher": 2}, "in_PBE0-D3(BJ)": {"bonds_to_the_centre": [{"ligand": "Me", "count": 2, "distances_Å": {"In–C": 2.149}, "bond_order": 0.86, "relaxed_force_constant_N_per_m": 194, "ligand's_intrinsic_charge_e": -0.31}, {"ligand": "NEtMe", "count": 1, "distances_Å": {"In–N": 2.036}, "bond_order": 0.92, "relaxed_force_constant_N_per_m": 271, "ligand's_intrinsic_charge_e": -0.36}], "angles_degrees": {"C–In–C": [134], "C–In–N": [113]}, "centre's_charge_e": {"intrinsic": 0.97, "Bader": 1.32}, "dipole_moment_D": 0.77, "highest_filled_level_eV": -5.63, "orbital_gap_eV": 5.05, "zero_point_energy_kJ_per_mol": 473.7, "entropy_at_298_K_J_per_mol_K": 466, "strongest_harmonic_infrared_bands_[cm⁻¹,km/mol]": [[734, 70], [1033, 85], [1246, 53], [2950, 87], [2958, 149]], "atoms_Å": "In 0.000 0.000 0.000; C 0.039 -2.126 0.309; H -0.848 -2.470 0.839; H 0.092 -2.637 -0.653; H 0.923 -2.399 0.887; C -1.434 1.543 0.426; H -1.718 2.048 -0.499; H -0.992 2.284 1.093; H -2.330 1.138 0.894; C 4.023 0.006 -0.407; C 2.783 -0.155 -1.279; N 1.677 0.697 -0.919; C 1.888 2.086 -1.228; H 4.817 -0.670 -0.733; H 4.416 1.023 -0.451; H 3.787 -0.218 0.636; H 2.456 -1.199 -1.229; H 3.066 0.025 -2.330; H 2.710 2.541 -0.657; H 2.123 2.232 -2.294; H 0.990 2.669 -1.010"}}], "notes_on_the_results": {"remarks": ["The dimer is bridged by 2 NEtMe."]}, "run_times": ["search over shapes, conformers and spins, with the learned potential OrbMol-v2, 2 runs (21 to 42 atoms): 162 to 1,104 s each on 4 vCPUs (AMD EPYC).", "PBE0-D3(BJ) relaxations and vibrations, in the DFT code (42 atoms): 1,398 s on 16 vCPUs (AMD EPYC).", "single points in four functionals, with PBE0's charges and bond orders, in the DFT code (42 atoms): 519 s on 16 vCPUs (AMD EPYC).", "PBE0-D3(BJ) relaxations and vibrations, in the DFT code (21 atoms): 305 s on 8 vCPUs (AMD EPYC).", "single points in four functionals, with PBE0's charges and bond orders, in the DFT code (21 atoms): 138 s on 8 vCPUs (AMD EPYC).", "PBE0 single points without and with spin–orbit coupling, in the DFT code (42 atoms): 42 s on 16 vCPUs (AMD EPYC).", "CCSD(T) in a triple-zeta basis, and MP2 in a quadruple-zeta one, in the DFT code (42 atoms): 164 s on one H200.", "PBE0 single points without and with spin–orbit coupling, in the DFT code (21 atoms): 17 s on 8 vCPUs (AMD EPYC).", "CCSD(T) in a triple-zeta basis, and MP2 in a quadruple-zeta one, in the DFT code (21 atoms): 330 s on 32 vCPUs (AMD EPYC)."]}